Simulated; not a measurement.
{"formula": "TlMo6Se8", "space_group": "R-3", "property": "Bader charges", "method": {"name": "r²SCAN, with Bader's analysis of the density", "program": "our DFT code", "known_error": "In our tests on over 100 crystals, our DFT code's and VASP's mean charges of an element differed by 0.01 e in the median, and by about 0.3 e at most, in perchlorates, where our DFT code's match a calculation with all the electrons."}, "notes": ["Sites are numbered by element in the order of the structure's list, and are given only where an element's atoms differ by 0.05 e or more.", "A Bader charge is not an oxidation state: in a salt it's usually smaller, and in an alloy it also counts how the atoms share the space.", "Our own script averages the atoms' charges, and gives any maximum of the density on a bond between two like atoms of a non-metal or metalloid to those atoms.", "Electrons between the atoms, as in an electride, count as an atom's unless the density has a maximum there.", "The values leave out spin–orbit coupling."], "structure": {"cell": {"a": 9.714, "c": 12.253}, "sites": [["Tl", "3a", 0, 0, 0], ["Mo", "18f", 0.0101, 0.1629, 0.4099], ["Se", "6c", 0, 0, 0.2478], ["Se", "18f", 0.0122, 0.3693, 0.25]], "relaxed_in": "r²SCAN", "starting_structure": "a calculated one from the Materials Project"}, "values": {"mean_charges_e": {"Tl": 0.65, "Mo": 0.87, "Se": -0.73}, "charges_of_unlike_sites_e": {"Se1": -0.62, "Se2": -0.77}, "mean_basin_volumes_Å3": {"Tl": 28.0, "Mo": 14.3, "Se": 27.5}}, "ground_state": {"method": "r²SCAN", "program": "our DFT code", "energy_above_hull_meV_per_atom": 44, "magnetic_order": "none"}, "run_times": {"this_property": ["Our DFT code, r²SCAN single point with Bader charges (15 atoms, 250 k-points): 19 s on 16 vCPUs (AMD EPYC)."]}}